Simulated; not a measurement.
{"formula": "Ag3SbSe4", "space_group": "Pmn2_1", "property": "point defect", "of": {"defect": "Si on Sb's site"}, "method": {"name": "HSE06 supercell at one k-point, with the atoms held where r²SCAN+rVV10 left them after a search in PBEsol, and corrected for its size", "program": "VASP 6.6.1, with our DFT code for the band gap and the permittivities, and pydefect 0.10.1 for the correction"}, "notes": ["Charges from +1 to −1 were calculated, in a supercell of 48 atoms whose images lie 10.2 Å apart. There, at one mean-value k-point, away from Γ, VASP relaxed eight defect structures with PBEsol, and then, with r²SCAN+rVV10, the best at each charge that the defect held. A relaxation stops, often at its first step in the second functional, once it is predicted to gain under 4 meV more in the first or 8 meV in the second, and that gain is counted. One that runs out of steps may have up to 50 meV left. The size correction (after Kumagai and Oba) uses a static permittivity of 11.6 to 12.3 by axis, from our DFT code's perturbation theory with r²SCAN. That functional gives this crystal a direct gap of only 0.37 eV, so the permittivity is a rough one, from a coarse k-mesh that avoids the points of high symmetry.", "Only the nearest neighbours are listed, so longer bonds may be left out.", "A shallow level's depth isn't the hybrid's own, since the model takes its mass and permittivity from the study in r²SCAN.", "The remaining notes are on the crystal's structure and ground state.", "r²SCAN+rVV10 puts Cu's and Ag's filled d levels too high, so such a compound's gap is typically 0.6 to 1.1 eV too narrow, and can close."], "caution": "Some of these results are doubtful; see the notes after them.", "values": {"host_band_gap_eV": 0.88, "stable_charges": [0, -1], "transition_levels": [{"charges": "0/-1", "above_valence_band_eV": 0.05, "below_conduction_band_eV": 0.83, "kind": "shallow acceptor"}]}, "structure": {"cell": {"a": 8.137, "b": 7.531, "c": 6.805}, "sites": [["Ag", "2a", 0, 0.1641, 0], ["Ag", "4b", 0.203, 0.2804, 0.3669], ["Sb", "2a", 0, 0.8039, 0.3981], ["Se", "2a", 0, 0.0964, 0.5783], ["Se", "2a", 0, 0.8192, 0.0285], ["Se", "4b", 0.2454, 0.6238, 0.5025]], "relaxed_in": "r²SCAN+rVV10", "starting_structure": "a guess, made by putting other elements into another crystal's structure, and relaxing or resizing it with learned potentials"}, "ground_state": {"method": "r²SCAN+rVV10", "program": "our DFT code", "energy_above_hull_meV_per_atom": 46, "magnetic_order": "none"}, "notes_on_the_results": {"notes": ["VASP then ran HSE06 on two of the defect's structures and on the perfect cell, with the atoms held. Those are the states that were stable in r²SCAN or might become so, and the hybrid hasn't tested any other charge. The valence-band top is the perfect cell's highest level, moved by r²SCAN's step from its k-point to the true top, and the gap of 0.9 eV is HSE06's by our DFT code. These values leave out spin–orbit coupling, which hardly changes the ground state's gap.", "As the Fermi level rises through the gap, the defect's charge goes from 0 to −1. (0/−1) is shallow: no deeper state of its hole was found, and a hydrogen-like model with a calculated band mass of 0.5 free-electron masses binds it by roughly 0.047 eV. No positive state was found to be stable in the gap.", "Counting from the valence-band top, the study from r²SCAN+rVV10's energies, in the same gap, has (0/−1) shallow, about 0.047 eV from the valence-band top by a hydrogen-like model.", "At a charge of −1, it has 4 Se at 2.29 Å, where Sb had 4 Se at 2.52 Å.", "At a charge of 0, HSE06 leaves a force of 0.9 eV/Å, net of any in the perfect cell, on an atom of a localised state that misses being stable by 0.32 eV, so that state might gain up to some tenths of an eV by relaxing.", "The remaining notes are on the crystal's structure and ground state.", "The crystal's relaxation moved far from the starting structure.", "The ground state's band edges weren't searched for again with spin–orbit coupling, so its gap with that may be too wide."], "on_the_method": {"known_error": "Only two deep acceptors' levels were checked, which were 0.06 and 0.13 eV deeper than measured."}}, "run_times": {"this_property": ["Our DFT code, r²SCAN single point, 2 runs (16 atoms): 21 s (24 k-points) and 41 s (96 k-points) on 4 vCPUs (AMD EPYC).", "Our DFT code, r²SCAN single point with band energies (16 atoms, 54 k-points, bands at 63 k-points): 28 s on 16 vCPUs (AMD EPYC).", "Our DFT code, r²SCAN single point with band energies, 2 runs (16 atoms, 54 k-points): 34 s (bands at 9 k-points) and 35 s (bands at 7 k-points) on 4 vCPUs (AMD EPYC).", "Our DFT code, HSE06 single point with band energies (16 atoms, 36 k-points, bands at 2 k-points): 5.0 min on 16 vCPUs (AMD EPYC).", "Our DFT code, HSE06 single point (16 atoms, 36 k-points): 5.2 min on 16 vCPUs (AMD EPYC).", "Our DFT code, r²SCAN single point with band energies (16 atoms, 54 k-points, bands at 4 k-points): 24 s on 4 vCPUs (AMD EPYC).", "Our DFT code, r²SCAN DFPT permittivity and Born charges with their ground state (16 atoms, 24 k-points): 6.6 min on 16 vCPUs (AMD EPYC).", "Our DFT code, r²SCAN DFPT Γ-point phonons with their ground state (16 atoms, 24 k-points): 52 min on 16 vCPUs (AMD EPYC).", "pydefect, finite-size charge corrections, 8 runs: 2 to 4 s each on 4 vCPUs, summing to 22 s.", "Its runs, timed or not, include those on the perfect crystal, and the semilocal search for the defect's structures."]}}